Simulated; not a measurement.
{"formula": "Mn2N", "space_group": "Pbcn", "property": "barrier to an atom's migration", "of": {"atom": "N", "mechanism": "vacancy", "path": "the easiest that leads in all three directions"}, "method": {"name": "r²SCAN in a supercell, on paths from nudged elastic bands in the learned potential PET-OMat", "program": "The DFT code, with UPET 0.3.1 and ASE 3.30 for the paths"}, "notes": ["The barrier is the least energy, above the lowest form of one isolated vacancy, at which the hops that were found join into one network in three directions. The energy to make the vacancy, its binding to other defects, and zero-point motion are left out.", "The supercell has 96 atoms and repeats every 10.9 Å, with the crystal's lattice held. The vacancy is neutral, since the crystal is a metal.", "The potential's own figures and the size corrections come from structures that the learned potential PET-OMat relaxed and DFT didn't. The potential was trained on PBE.", "Each energy has its own size correction, for the strain between the defect and its periodic copies, which the potential finds in a cell of 288 atoms.", "The limiting hop is that of DFT's path, and needn't be the one that sets the potential's own barrier.", "The search follows a limited number of forms and hops, and can miss a lower path.", "Fixed settings of the search for hops, unless a run says otherwise: BFGS relaxes the defect's forms to 0.015 eV/Å or for 150 steps, whichever comes first. Each hop is first relaxed halfway along, in up to 5 of the roomiest ways past the atoms in between. Only hops that may bear on a barrier, and a few more, get a band, by one of those ways. Another way gets one only if its middle lies below that band's top, so a lower way can be missed. A band starts with 5 to 9 images between its ends, and has springs of 1 eV/Å² and the improved tangent. FIRE moves it to 0.3 eV/Å or for 25 steps, and then, with its top image climbing and looser limits for the others, to 0.04 eV/Å or for 80 steps. A band that passes a resting place is split there. A top image that hasn't settled is then moved on its own, by BFGS. A hop is given up if its ends relax to other places, if over 0.12 eV/Å is left on its top image, or if an atom jumps over 2.2 Å between images. In a larger cell BFGS relaxes each form and saddle to 0.01 eV/Å or for 110 steps, with a saddle kept from moving along its band. Any band still running 120 minutes into the search is stopped, and so is any relaxation at 180 minutes.", "Fixed settings of DFT's correction of a hop: it takes up to 10 quasi-Newton steps, which start from the potential's force constants and move no atom over 0.2 Å. They end once the next is predicted to change the energy by under 0.02 eV, or 0.06 after the last that is allowed, and that change is added. A saddle whose first forces reach 0.15 eV/Å (rms) is also tested by a step off it, if any step is left.", "The remaining notes are on the crystal's structure and ground state.", "r²SCAN can give a metal moments that are too large, or that the real one lacks, and can choose the wrong order.", "r²SCAN's large moments on Mn made several metals' volumes over 5% too large in our tests."], "caution": "Some of these results are doubtful; see the notes after them.", "structure": {"cell": {"a": 4.641, "b": 5.756, "c": 4.984}, "sites": [["Mn", "8d", 0.2473, 0.1255, 0.0874], ["N", "4c", 0, 0.3705, 0.25]], "relaxed_in": "r²SCAN", "starting_structure": "a calculated one from the Materials Project"}, "values": {"barrier_in_all_three_directions_eV": 1.64, "hops_calculated_in_DFT": [{"between": "two N sites", "length_Å": 2.9, "direction": "along ⟨012⟩", "saddle_above_the_lowest_form_eV": 1.43}, {"between": "two N sites", "length_Å": 3.7, "direction": "along ⟨110⟩", "saddle_above_the_lowest_form_eV": 1.64}, {"between": "two N sites", "length_Å": 3.68, "direction": "along ⟨212⟩", "saddle_above_the_lowest_form_eV": 1.73}], "neighbours_of_the_moving_atom": {"at_the_limiting_saddle": "3 Mn at 1.83 to 1.88 Å", "nearest_other_atom_there": "Mn at 2.75 Å", "nearest_Mn_there_had_they_not_moved": "1.53 to 1.78 Å", "nearest_Mn_when_it_is_on_its_lattice_site": "6 at 1.99 to 2.05 Å"}, "size_correction_in_the_barrier_eV": -0.01, "by_the_learned_potential_alone": {"barrier_in_all_three_directions_eV": 1.46, "energies_along_the_limiting_hop_without_size_correction_eV": [0.0, 0.68, 1.48, 1.09, 0.68, 0.95, 1.26, 1.0, 0.81, 1.03, 0.77, 0.22, 0.0], "limiting_hop_bows_by_Å": 1.6}}, "ground_state": {"method": "r²SCAN", "program": "dft", "energy_above_hull_meV_per_atom": 38, "magnetic_order": "antiferromagnetic"}, "notes_on_the_results": {"notes": ["In the potential, and before any correction for the cell's size, the limiting hop has a resting place on the way, 0.81 eV below the saddle.", "The supercell's net moment is 0.4 μB with the vacancy at rest, and 0.4 at the saddle. Each was started from one pattern of spins, and other states of the spins or orbitals, which weren't searched, could shift the barrier.", "On the potential's vacancy and saddle, r²SCAN found forces of 0.36 eV/Å (rms). Relaxing them in r²SCAN moved atoms by up to 0.32 Å. That took 3 steps for the vacancy and 5 steps for the saddle.", "Of 5 candidate hops, the potential has a finished band for each. With no correction for the cell's size, it has the limiting hop's top at 1.48 eV. The lowest hops that this calculation left to the potential are one of 4.64 Å along a, with its top at 1.43 eV; one of 4.94 Å in the bc plane, at 1.89 eV.", "The easiest path, which crosses the crystal along c, takes 1.43 eV, by a calculation that rests partly on structures which only the potential relaxed.", "To the potential this lattice is stretched, with a mean tension of 14.6 GPa, which can shift its own values. PET-OMat takes no spins as input, and learned mostly from parallel ones.", "In the supercell the potential has 1.20 eV for the saddle that limits its own easiest path, and on the same structures, with no atom moved, a second potential, MACE-MPA-0, has 1.08 eV.", "The remaining notes are on the crystal's structure and ground state.", "Another structure of this formula, one built by analogy in space group P4_2/mnm, lies 33 meV per atom below the crystal.", "A non-collinear magnetic order, of which none was calculated, is likely to be lower.", "In its magnetic order, a distortion strains the crystal by up to 0.2% and shifts atoms by up to 0.04 Å, which is averaged out in the structure that is given."]}, "run_times": {"this_property": ["The learned potential PET-OMat, relaxations and nudged elastic bands for a vacancy's hops, then single points of the smaller cell in MACE-MPA-0 (95 atoms, at least 5 paths, minima and saddles relaxed again with 287 atoms): 20 min on 16 vCPUs (AMD EPYC).", "The learned potential PET-OMat, finite-difference Hessian to precondition DFT's steps, 4 runs (95 atoms): 50 to 95 s each on 4 vCPUs, summing to 5.3 min.", "r²SCAN single point, 21 runs (95 atoms, 45 k-points, spin-polarised): 4.7 to 8.8 min each on 16 vCPUs (AMD EPYC), summing to 2.4 h.", "Together these used 43 vCPU-hours."]}}